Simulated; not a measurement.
{"formula": "In2Se3", "space_group": "Imm2", "property": "point defect", "of": {"defect": "interstitial In"}, "method": {"name": "r²SCAN+rVV10 supercell at one k-point, searched from several starting structures in PBEsol, corrected for its size, and set against HSE06's band edges", "program": "VASP 6.6.1, with our DFT code for the band edges and the permittivity, and pydefect 0.10.1 for the correction"}, "notes": ["Charges from +3 to +1 were calculated, in a supercell of 50 atoms whose images lie 12.3 Å apart. There, at one mean-value k-point, away from Γ, VASP relaxed ten defect structures with PBEsol, and then, with r²SCAN+rVV10, the best at each charge that the defect held. A relaxation stops, often at its first step in the second functional, once it is predicted to gain under 4 meV more in the first or 8 meV in the second, and that gain is counted. One that runs out of steps may have up to 50 meV left. The size correction (after Kumagai and Oba) uses a static permittivity of 9.5 to 16.2 by axis."], "caution": "Some of these results are doubtful; see the notes after them.", "structure": {"cell": {"a": 4.084, "b": 12.31, "c": 5.777}, "sites": [["In", "4d", 0, 0.1584, 0], ["Se", "2a", 0, 0, 0.2767], ["Se", "4d", 0, 0.3473, 0.2102]], "relaxed_in": "r²SCAN+rVV10", "starting_structure": "a guess, made by putting other elements into another crystal's structure, and relaxing or resizing it with learned potentials"}, "values": {"host_band_gap_eV": 1.13, "stable_charges": [3, 1], "further_charges_may_be_stable": true, "transition_levels": [{"charges": "+3/+1", "above_valence_band_eV": 0.88, "below_conduction_band_eV": 0.26}], "formation_energy_with_fermi_level_at_valence_band_top_eV": {"+3": -0.69, "+1": 1.07}, "formation_energy_with_fermi_level_in_mid_gap_eV": 1.01, "growth_for_these_energies": {"favours_the_defect": "most", "chemical_potentials_from_elements_at_0_K_eV": {"In": -0.8}, "in_equilibrium_with": ["solid In₁₁Se₁₆ (structure by analogy)"]}, "opposite_growth": {"chemical_potentials_from_elements_at_0_K_eV": {"In": -1.65}, "in_equilibrium_with": ["elemental Se"], "adds_to_formation_energy_eV": 0.85}}, "ground_state": {"method": "r²SCAN+rVV10", "program": "our DFT code", "energy_above_hull_meV_per_atom": 14, "magnetic_order": "none"}, "notes_on_the_results": {"notes": ["Aligned by the mean electrostatic potential, HSE06's valence-band top lies 0.32 eV below r²SCAN+rVV10's, and its conduction-band bottom 0.19 eV above r²SCAN+rVV10's, whose gap is 0.62 eV with the supercell's settings. Unless it is said below, a deep level stays put while those edges move, so its depth changes by that edge's shift.", "The level (+3/+1) takes more than one electron at once (negative U), and there the charge +2 lies 0.10 eV higher with its electron self-trapped (and its self-interaction taken out).", "At a charge of +3, it has 4 Se at 2.58 to 2.64 Å. At a charge of +1, it has 3 Se at 2.78 Å and 2 In at 3.03 to 3.08 Å.", "From its element at 0 K, whatever else that would form, it costs 0.80 eV less.", "The following capture's numbers are only for information, and aren't settled, since one of its two states is never stable. At a charge of +2 the defect can capture a hole from the valence-band top, which frees 0.98 eV. The atoms then move, by 6.1 amu^½ Å in mass-weighted distance, and give 0.70 eV to phonons, so the emission peaks at 0.28 eV. Of that relaxation, 0.13 eV is the correction for the cell's size, mostly for the ions' polarisation beyond it. The motion and its forces are only those within the cell. By the forces that set off that motion, the phonons' mean energy is 15 meV, and so the Huang–Rhys factor is 45. That makes the band 0.24 eV wide at half its height in the cold, and 0.45 eV at 300 K. The two states' parabolas cross 0.03 eV up, which is the classical barrier to capture without light. Any error in HSE06's gap passes into these energies. This capture is at the level (+3/+2), 0.98 eV above the valence-band top and 0.16 eV below the conduction-band bottom. That isn't among the levels above, since the state at a charge of +2 misses being stable by 0.10 eV where it comes nearest. In that state the electron traps itself. 31% of its orbital is on one In, with 45% in all on three Se nearby. The In's 4 bonds to Se, of 2.58 to 2.64 Å, lengthen by between 0.13 and 0.18 Å. The In moves 0.24 Å relative to those neighbours.", "No run was made at a negative charge, since the search stops where PBEsol shows no level of the defect's own for more electrons, so such a state isn't ruled out.", "No charge more negative than +1 was calculated. The defect may rearrange again to take more carriers, so which of those are stable isn't known.", "These numbers aren't settled, and are only for information. With the Fermi level at the valence-band top, the formation energy came out at 2.19 eV at a charge of 0. Counted from the valence-band top, the runs put the level (+1/0) at 1.12 eV.", "With the Fermi level at the valence-band top, the formation energy is 0.29 eV at a charge of +2. By these runs that charge is never stable.", "With the Fermi level less than 0.23 eV above the valence-band top its energy is below zero, so it would form until it had pushed the Fermi level back.", "The size correction reaches 1.9 eV, so the energy at a charge of +3 is less sure. Only its likeliest places were calculated, so a lower one may have been missed. Only the nearest neighbours are listed, so longer bonds may be left out.", "The remaining notes are on the crystal's structure and ground state.", "The crystal lies 14 meV per atom above another structure of this formula, one built by analogy with a form of In₂S₃, in space group I4_1/amd.", "Another structure of this formula, a measured one (COD 2106380) in space group P6_1, lies 10 meV per atom below the crystal.", "At its size, the gap in r²SCAN+rVV10 is typically 20 to 40% too narrow, by our tests, and can be under half the real one."], "on_the_method": {"known_error": "This sort of defect wasn't checked systematically, but donors' levels deeper than 0.1 eV were 0.4 eV from measured ones on average, and anion vacancies' 0.6 eV; formation energies were 0.5 eV off for Schottky and Frenkel pairs, nearly all in halides, and a like calculation of neutral oxygen vacancies was 0.8 eV off."}}, "run_times": {"this_property": ["Our DFT code, r²SCAN single point, 2 runs (5 atoms): 4 s (64 k-points) and 12 s (243 k-points) on 4 vCPUs.", "Our DFT code, r²SCAN single point with band energies, 2 runs (5 atoms, 144 k-points): 8 s (bands at 8 k-points) and 21 s (bands at 163 k-points) on 4 vCPUs.", "Our DFT code, HSE06 single point with band energies (5 atoms, 135 k-points, bands at 1 k-point): 65 s on 16 vCPUs (Intel Xeon).", "Our DFT code, r²SCAN single point with band energies (5 atoms, 135 k-points, bands at 4 k-points): 9 s on 4 vCPUs (Intel Xeon).", "Our DFT code, r²SCAN DFPT Γ-point phonons, permittivity and Born charges with their ground state (5 atoms, 243 k-points, further k-points of its own for the field's response): 67 s on 16 vCPUs (Intel Xeon).", "pydefect, finite-size charge corrections, 18 runs: 2 to 6 s each on 4 vCPUs, summing to 49 s.", "Its runs, timed or not, include those on the perfect crystal, and any on an element, but not those behind its hull of competing phases."]}}